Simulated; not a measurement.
{"formula": "La3CuCo2O9", "space_group": "P-3c1", "property": "band gap and magnetic moments under pressure", "method": {"name": "r²SCAN+U (U = 2.3 eV on Co), from cells of slightly less and more volume with the shape and atoms relaxed, at 0 K", "program": "dft", "known_error": "In our tests of r²SCAN on nine mostly stiff crystals without moments, the gap's dE/d ln V was on average 1.0 eV from the measured one and its dE/dP 7 meV per GPa, though a soft crystal's error per GPa can be many times that, and those tests say nothing of a magnet's slopes."}, "notes": ["The remaining notes are on the crystal's structure and ground state.", "r²SCAN binds monovalent Cu in oxides too weakly against divalent Cu and the metal, by about 0.1 eV for each Cu atom in our test against measurement. So it makes Cu₂O unstable against CuO and Cu, though the real one is stable.", "r²SCAN+U can choose the wrong magnetic order, or give one to a crystal that really has none."], "caution": "Some of these results are doubtful; see the notes after them.", "structure": {"cell": {"a": 5.502, "c": 13.212}, "sites": [["La", "2a", 0, 0, 0.25], ["La", "4d", "1/3", "2/3", 0.0822], ["Cu", "2b", 0, 0, 0], ["Co", "4d", "1/3", "2/3", 0.333], ["O", "6f", 0.4422, 0, 0.25], ["O", "12g", 0.1125, 0.3375, 0.9161]], "relaxed_in": "r²SCAN+U (U = 2.3 eV on Co)", "starting_structure": "a calculated one from the Materials Project"}, "values": {"gap_slope_with_pressure_meV_per_GPa": -4.1, "gap_slope_with_log_volume_eV": 0.7, "least_direct_gap_slope_with_log_volume_eV": -0.23, "log_moment_slope_with_log_volume": 0.9, "hydrostatic_bulk_modulus_GPa": 171}, "ground_state": {"method": "r²SCAN+U", "program": "dft", "energy_above_hull_meV_per_atom": 16, "band_gap_eV": 0.59, "magnetic_order": "antiferromagnetic"}, "notes_on_the_results": {"notes": ["With 2% less and more volume (steps of 0.02 in ln V), and the shape and atoms relaxed, in the same magnetic order, the pressure changes by +3.58 and −3.26 GPa, which is a bulk modulus of 171 GPa. Each 1% of volume changes a by 0.34% and c by 0.32%.", "The r²SCAN+U gap changes by −16 meV when squeezed and by +12 meV when stretched, so dE/d ln V is 0.70 eV and dE/dP is −4.1 meV per GPa.", "The least direct gap changes by +5 meV when squeezed and by −4 meV when stretched, so its dE/d ln V is −0.23 eV and its dE/dP is 1.3 meV per GPa.", "The integral of the spin density's size, which is 0.39 μB per atom, changes by −1.80% when squeezed and by +1.80% when stretched, so d ln m/d ln V is 0.90.", "A slope of under 1 eV in the volume is within the method's error, so even its sign is unsure.", "The remaining notes are on the crystal's structure and ground state.", "In its magnetic order, a distortion shifts atoms by up to 0.05 Å, which is averaged out in the structure that is given.", "The crystal has moments on Cu, which has no U, and in our tests on such compounds the gap in r²SCAN+U was typically a third of HSE06's."]}, "run_times": {"this_property": ["r²SCAN+U relaxation in a fixed cell, 5 runs (30 atoms, 144 k-points, spin-polarised): from 57 s (1 step) to 3.5 min (7 steps) on 16 vCPUs (AMD EPYC), summing to 10 min.", "r²SCAN+U single point with band energies, 3 runs (30 atoms, 144 k-points, bands at 47 k-points, spin-polarised): 73 to 86 s each on 16 vCPUs (AMD EPYC), summing to 4.0 min.", "Together these used 3.7 vCPU-hours."]}}